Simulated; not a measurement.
{"formula": "InAl3N4", "space_group": "Cm", "property": "point defect", "of": {"defect": "Si on Al's site", "site": ["Al", "2a", 0.4968, 0, 0.5036]}, "method": {"name": "HSE06 supercell at one k-point, with the atoms held where r²SCAN left them after a search in PBEsol, and corrected for its size", "program": "VASP 6.6.1, with our DFT code for the band gap and the permittivities, and pydefect 0.10.1 for the correction", "known_error": "Twenty donors' levels were 0.13 eV from measured ones on average, but the eight deeper than 0.1 eV were 0.3 off and the worst 1.2."}, "notes": ["A DX centre isn't ruled out, since the search has missed that deep state of charge −1 in other such donors. Only the nearest neighbours are listed, so longer bonds may be left out.", "The remaining notes are on the crystal's structure and ground state.", "The gap in r²SCAN is typically 20 to 30% too narrow, by our tests."], "caution": "Some of these results are doubtful; see the notes after them.", "structure": {"cell": {"a": 11.774, "b": 3.202, "c": 5.575, "beta": 117.84}, "sites": [["In", "2a", 0, 0, 0], ["Al", "2a", 0.2443, 0, 0.5813], ["Al", "2a", 0.4968, 0, 0.5036], ["Al", "2a", 0.7546, 0, 0.0932], ["N", "2a", 0.2037, 0, 0.2049], ["N", "2a", 0.4232, 0, 0.734], ["N", "2a", 0.6861, 0, 0.6944], ["N", "2a", 0.9375, 0, 0.2983]], "relaxed_in": "r²SCAN", "starting_structure": "an ordered model of a disordered alloy, made by putting other elements into a structure from the Materials Project or the Crystallography Open Database and relaxing it with the learned potential PET-OMat"}, "values": {"host_band_gap_eV": 3.5, "stable_charges": [1, 0], "transition_levels": [{"charges": "+1/0", "above_valence_band_eV": 3.46, "below_conduction_band_eV": 0.04, "kind": "shallow donor"}]}, "ground_state": {"method": "r²SCAN", "program": "our DFT code", "energy_above_hull_meV_per_atom": 85, "magnetic_order": "none"}, "repeats": [{"of": "the study of a defect in HSE06", "report": ["Our DFT code repeated one HSE06 run for each charge that counts, on the structure that was picked from VASP's runs, with its own PAW files. Counting from the valence-band top, it has (+1/0) shallow, about 0.043 eV from the conduction-band bottom by a hydrogen-like model (shallow, about 0.043 eV from the conduction-band bottom by a hydrogen-like model). VASP's values are in brackets. Any hydrogen-like estimate comes from our DFT code's own mass. The gap, the step from the supercell's k-point to the true valence-band top and the permittivity weren't repeated. Our DFT code's orbitals weren't examined, so VASP's runs decide which states count. A shallow level is a hydrogen-like estimate, and the search for a deeper state wasn't repeated.", "VASP finds no acceptor level, and the states that our DFT code repeated give none.", "The repeat doesn't remove any doubt that the notes give."], "run_times": {"this_calculation": ["Our DFT code, HSE06 single point, 2 runs (72 atoms, 1 k-point): 33 s (charged cell) and 36 s on 16 vCPUs (AMD EPYC).", "pydefect, finite-size charge corrections: 2 s on 4 vCPUs (Intel Xeon).", "Our DFT code, r²SCAN single point with band energies (8 atoms, 225 k-points, bands at 26 k-points): 8 s on 4 vCPUs (AMD EPYC).", "Together these used 19 vCPU-minutes."]}}], "notes_on_the_results": {"notes": ["Charges from +1 to −1 were calculated, in a supercell of 72 atoms whose images lie 9.6 Å apart. There, at one mean-value k-point, away from Γ, VASP relaxed ten defect structures with PBEsol, and then, with r²SCAN, the best at each charge that the defect held. A relaxation stops, often at its first step in the second functional, once it is predicted to gain under 4 meV more in the first or 8 meV in the second, and that gain is counted. One that runs out of steps may have up to 50 meV left. The size correction (after Kumagai and Oba) uses a static permittivity of 8.7 to 9.7 by axis. Of three sites it is on the one that is lowest at a charge of +1, by 0.23 and 0.31 eV in PBEsol. Its other charges were started only there, and on another site its levels may differ.", "VASP then ran HSE06 on two of the defect's structures and on the perfect cell, with the atoms held. Those are the states that were stable in r²SCAN or might become so, and the hybrid hasn't tested any other charge. The valence-band top is the perfect cell's highest level, moved by r²SCAN's step from its k-point to the true top, and the gap of 3.5 eV is HSE06's by our DFT code.", "As the Fermi level rises through the gap, the defect's charge goes from +1 to 0. (+1/0) is shallow: no deeper state of its electron was found, and a hydrogen-like model with a calculated band mass of 0.26 free-electron masses binds it by roughly 0.043 eV. No negative state was found to be stable in the gap.", "Counting from the valence-band top, the study from r²SCAN's energies, in the same gap, has (+1/0) shallow, about 0.043 eV from the conduction-band bottom by a hydrogen-like model.", "At a charge of +1, it has 4 N at 1.75 to 1.84 Å, where Al had 4 N at 1.85 to 1.97 Å.", "In HSE06 some of the charge is in a band at a charge of 0, so that state is left out.", "These further numbers aren't settled. A state at a charge of 0 isn't counted, since some of the charge is in a band. If it is counted, then by HSE06's own states, at +1 and 0, (+1/0) lies 0.43 eV inside the conduction band. The energy of so spread an electron depends on the cell. At its one k-point, the perfect crystal's lowest empty level lies 0.86 eV above the conduction-band bottom, and the electron gains up to 0.16 eV by exchange with itself.", "A shallow level's depth isn't the hybrid's own, since the model takes its mass and permittivity from the study in r²SCAN. HSE06 often makes so wide a gap too narrow, by a few tenths of an eV or, in the widest, by over 2 eV, so levels may lie further from one edge or both than is given, and one just inside the true gap may be missed."]}, "run_times": {"this_property": ["Our DFT code, r²SCAN single point (8 atoms, 96 k-points): 5 s on 4 vCPUs (AMD EPYC).", "Our DFT code, HSE06 single point with band energies (8 atoms, 108 k-points, bands at 1 k-point): 18 s on 16 vCPUs (AMD EPYC).", "Our DFT code, r²SCAN single point with band energies (8 atoms, 225 k-points, bands at 4 k-points): 6 s on 4 vCPUs (AMD EPYC).", "Our DFT code, r²SCAN DFPT Γ-point phonons, permittivity and Born charges with their ground state (8 atoms, 160 k-points, further k-points of its own for the field's response): 17 s on 16 vCPUs (AMD EPYC).", "pydefect, finite-size charge corrections, 10 runs: 2 s each on 4 vCPUs (Intel Xeon), summing to 20 s.", "Its runs, timed or not, include those on the perfect crystal, and the semilocal search for the defect's structures."]}}